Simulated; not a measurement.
{"formula": "Mg3Ni20B6", "space_group": "Fm-3m", "property": "vacancy", "of": {"defect": "Mg vacancy", "site": ["Mg", "4a", 0, 0, 0], "charge": 0}, "method": {"name": "r²SCAN supercell, relaxed in a fixed cell", "program": "dft", "known_error": "In 25 pure metals the vacancy's energy was 0.3 eV from the measured one on average and up to 1.1 eV off; no alloy or metallic compound was checked, and of magnetic compounds only two oxides, whose O vacancies were 0.3 and 0.9 eV too high."}, "notes": ["It is in a supercell of 116 atoms that repeats every 10.5 Å.", "In the compound the chemical potential of Mg is at most its element's, and wherever it is lower, the vacancy costs less by as much.", "An element's sites are numbered in the order in which the structure lists them."], "caution": "Some of these results are doubtful; see the notes after them.", "values": {"formation_energy_with_its_atom_put_in_its_element_eV": 1.67, "the_same_with_no_atom_moved_eV": 2.16, "element_as": "hcp Mg (space group P6_3/mmc)", "change_of_net_moment_muB": null}, "structure": {"cell": {"a": 10.465}, "sites": [["Mg", "4a", 0, 0, 0], ["Mg", "8c", 0.25, 0.25, 0.25], ["Ni", "32f", 0.3854, 0.3854, 0.3854], ["Ni", "48h", 0, 0.1703, 0.1703], ["B", "24e", 0.2708, 0, 0]], "relaxed_in": "r²SCAN", "starting_structure": "a measured one from the Crystallography Open Database"}, "ground_state": {"method": "r²SCAN", "program": "dft", "energy_above_hull_meV_per_atom": 0, "magnetic_order": "none"}, "notes_on_the_results": {"notes": ["Of the sites that DFT relaxed, the cheapest is Mg1.", "Relaxing moves the nearest atoms: 12 Ni by 0.09 Å inwards; 6 B by 0.04 Å outwards.", "A learned potential (PET-OMat) gave DFT its first guesses, and found no other low minimum by pushing the atoms around this vacancy. Also relaxed: Mg2, 1.08 eV higher (its largest move is Ni's 0.23 Å). That comparison is only on the relaxation's coarser k-points.", "It came out with a moment of 3.3 μB, which isn't settled, since r²SCAN gives false moments to some non-magnetic metals."]}, "run_times": {"this_property": ["Choice of a supercell: 1 s on 16 vCPUs (Intel Xeon).", "The learned potential PET-OMat, relaxations of a supercell with a vacancy (115 atoms, 2 defect positions): 50 s on 16 vCPUs (Intel Xeon).", "r²SCAN relaxation in a fixed cell, 4 runs (3×3×3 k-mesh, 4 steps): from 33 s (116 atoms) to 72 s (115 atoms, spin-polarised) on 16 vCPUs (AMD EPYC), summing to 3.8 min.", "r²SCAN single point, 10 runs: from 14 s (29 atoms, 8×8×8 k-mesh) to 23 min (115 atoms, 3×3×3 k-mesh, spin-polarised) on 16 vCPUs (AMD EPYC), summing to 48 min.", "r²SCAN single point (29 atoms, 108 k-points): 19 s on 4 vCPUs (AMD EPYC).", "Together these used 14 vCPU-hours.", "Its runs, timed or not, include those on the perfect crystal, but not any shared ones behind its element's energy."]}}